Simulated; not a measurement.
{"formula": "CuNiF4", "space_group": "P2_1/c", "property": "surface energy and band edges", "of": {"face": "(0 0 1)", "termination": "F, with F at 0.22 Å and CuNi at 0.87 Å beneath it as cut"}, "method": {"name": "r²SCAN+U (U = 2.4 eV on Ni) on a slab, with HSE06 for the band edges that are marked so", "program": "dft", "known_error": "Magnets with a gap are untested, and on ten faces of other crystals ionisation energies were on average 0.8 eV too low in r²SCAN and 0.4 eV off in HSE06, and up to 1.7 and 1.1 too low. No slab in those tests had a U."}, "notes": ["The slab was started in the crystal's magnetic order, and no other was tried at the face.", "The moments are sizes, for each element's outermost atoms, however deep those lie. Each is within a sphere whose radius is about 0.4 of its atom's shortest bond, so a change in that bond at the face changes the value by that alone.", "The cut breaks 7.9 Cu–F (2.24 Å) and 7.9 Ni–F (2.02 Å) bonds per nm², for the two new faces together.", "With a U, the d or f electrons at a face may have several states, and no other was sought.", "The slab is bare and stoichiometric. A learned potential (PET-OMat) chose its cut and starting positions, from which r²SCAN+U relaxed it, with its middle held. A reconstruction may have been missed.", "The remaining notes are on the crystal's structure and ground state.", "r²SCAN+U can choose the wrong magnetic order, or give one to a crystal that really has none."], "caution": "The crystal's structure or ground state is in some doubt; see the notes after the results.", "values": {"surface_energy_J_per_m2": 0.59, "ionisation_energy_eV": 7.17, "electron_affinity_eV": 5.8, "ionisation_energy_hse06_eV": 8.87, "electron_affinity_hse06_eV": 4.42, "gap_at_face_eV": 1.37, "tensile_surface_stress_averaged_over_directions_N_per_m": 1.0, "outer_atoms_move_out_from_slab_middle_A": {"F": -0.12}, "moment_within_spheres_of_topmost_atoms_μB": {"Ni": 1.7, "Cu": 0.75}, "their_moment_within_spheres_in_the_crystal_μB": {"Ni": 1.74, "Cu": 0.76}}, "structure": {"cell": {"a": 5.467, "b": 4.605, "c": 5.699, "beta": 110.53}, "sites": [["Cu", "2a", 0, 0, 0], ["Ni", "2d", 0.5, 0, 0.5], ["F", "4e", 0.1611, 0.2068, 0.3795], ["F", "4e", 0.3448, 0.696, 0.6621]], "relaxed_in": "r²SCAN+U (U = 2.4 eV on Ni)", "starting_structure": "a guess, made by putting other elements into another crystal's structure, and relaxing or resizing it with learned potentials", "slab": {"atoms": 36, "thickness_A": 16.0, "surface_cell": {"a": 4.6, "b": 5.47, "gamma": 90.0}}}, "ground_state": {"method": "r²SCAN+U", "program": "dft", "energy_above_hull_meV_per_atom": 6, "magnetic_order": "antiferromagnetic"}, "notes_on_the_results": {"notes": ["The remaining notes are on the crystal's structure and ground state.", "The crystal has moments on Cu, which has no U, and in our tests on such compounds the gap in r²SCAN+U was typically a third of HSE06's."]}, "run_times": {"this_property": ["The learned potential PET-OMat, first guess at the structure, which DFT may not use (12 atoms): 14 s on 4 vCPUs (AMD EPYC).", "The learned potential PET-OMat, screening and relaxations of candidate slabs, 3 runs (at most 96 atoms): from 96 s (1 face) to 4.7 min (12 faces) on 16 vCPUs (AMD EPYC), summing to 8.2 min.", "r²SCAN+U relaxation in a fixed cell, 6 runs (spin-polarised, cell with vacuum): from 36 s (24 atoms, 12 k-points, 5 steps) to 1.7 min (48 atoms, 20 k-points, 5 steps) on 16 vCPUs (AMD EPYC), summing to 5.9 min.", "r²SCAN+U single point, 12 runs (spin-polarised): from 10 s (12 atoms, 100 k-points) to 2.4 min (48 atoms, 35 k-points, cell with vacuum) on 16 vCPUs (AMD EPYC), summing to 11 min.", "r²SCAN+U single point, 2 runs (spin-polarised): 29 s (12 atoms, 96 k-points) and 53 s (24 atoms, 9 k-points, cell with vacuum) on 4 vCPUs (AMD EPYC).", "r²SCAN+U single point with band energies, 3 runs (bands at 38 k-points, spin-polarised, cell with vacuum): from 2.1 min (36 atoms, 20 k-points) to 3.8 min (48 atoms, 35 k-points) on 16 vCPUs (AMD EPYC), summing to 9.2 min.", "r²SCAN+U single point with band energies (12 atoms, 75 k-points, bands at 1 k-point, spin-polarised): 21 s on 4 vCPUs (AMD EPYC).", "HSE06 single point with band energies (12 atoms, 75 k-points, bands at 2 k-points, spin-polarised): 44 s on 16 vCPUs (AMD EPYC).", "HSE06 single point, 3 runs (spin-polarised, cell with vacuum): from 96 s (24 atoms, 9 k-points) to 3.0 min (36 atoms, 12 k-points) on 16 vCPUs (AMD EPYC), summing to 6.7 min.", "Together these used 11 vCPU-hours.", "These runs were for 3 cuts of its faces together."]}}